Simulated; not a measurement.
{"formula": "Ba4Te3S", "space_group": "P2/c", "property": "relaxed structure and formation energy", "method": {"name": "r²SCAN+rVV10", "program": "dft", "known_error": "On compounds with a large volume per atom in our tests, it missed measured formation enthalpies by 0.06 eV per atom and volumes by 1.7% on average. Its competing phases and elements may have used one too. Put on one zero, their energies agreed within 0.13 meV per atom in nine of ten, but about one magnetic run in fifty ended in another state."}, "notes": ["A learned potential took the relaxation's first steps, and DFT finished it. No distortion of lower symmetry was looked for, except any that an order of spins or orbitals brings, so the crystal may be unstable against one.", "The values with spin–orbit coupling rest on a further run, with no atom moved. All the others leave it out.", "The hull is built from a list of measured and predicted phases of these elements, in the same method. Most of those were relaxed by a learned potential and then loosely by DFT, which in a few left the potential's cell as it was.", "A label such as Ba1 counts that element's sites, in the structure's order.", "The formation energy is relative to bcc Ba, trigonal Te and orthorhombic S₈.", "Our list of phases has no other structure of this formula, so none was compared.", "The gap in r²SCAN+rVV10 is typically 20 to 30% too narrow, by our tests.", "With spin–orbit coupling a gap in r²SCAN+rVV10 is usually too narrow, so it needn't be nearer the real one than the gap without."], "values": {"formation_energy_eV_per_atom": -2.166, "energy_above_hull_meV_per_atom": 31, "cohesive_energy_eV_per_atom": 4.6, "band_gap_eV": 1.9, "gap_is_direct": true, "least_direct_gap_eV": 1.9, "density_g_per_cm3": 4.95, "volume_Å3_per_atom": 40.45, "magnetic_order": "none", "formation_energy_with_spin_orbit_eV_per_atom": -2.162, "band_gap_with_spin_orbit_eV": 1.68, "least_direct_gap_with_spin_orbit_eV": 1.68, "dimensions_of_bonding": 3, "is_polar": false, "nearest_neighbours_Å": {"Ba–S": 3.28, "Ba–Te": 3.4}, "neighbours": {"Ba1": "1 S at 3.33 Å and 5 Te at 3.40 to 3.57 Å [BaSTe₅ octahedron]", "Ba2": "2 S at 3.28 and 3.30 Å and 4 Te at 3.42 to 3.58 Å [BaS₂Te₄ octahedron, angles 86 to 94°]", "Te1": "6 Ba (2 at 3.40, 2 at 3.54 and 2 at 3.57 Å)", "Te2": "6 Ba (2 at 3.42, 2 at 3.43 and 2 at 3.58 Å)", "Te3": "6 Ba (2 at 3.44, 2 at 3.46 and 2 at 3.47 Å)", "S": "6 Ba (2 at 3.28, 2 at 3.30 and 2 at 3.33 Å)"}, "lowest_mixture_of_other_formulas": [{"formula": "BaTe", "space_group": "Fm-3m", "share_of_atoms": 0.75, "formation_energy_eV_per_atom": -2.114, "structure_is_from": "the Materials Project"}, {"formula": "BaS", "space_group": "Fm-3m", "share_of_atoms": 0.25, "formation_energy_eV_per_atom": -2.448, "structure_is_from": "the Materials Project"}], "energy_above_that_mixture_meV_per_atom": 31}, "structure": {"cell": {"a": 8.417, "b": 9.72, "c": 8.393, "beta": 109.52}, "sites": [["Ba", "4g", 0.2559, 0.1351, 0.0108], ["Ba", "4g", 0.2681, 0.3842, 0.4962], ["Te", "2e", 0, 0.1259, 0.25], ["Te", "2e", 0, 0.6237, 0.25], ["Te", "2f", 0.5, 0.8735, 0.25], ["S", "2f", 0.5, 0.3789, 0.25]], "relaxed_in": "r²SCAN+rVV10", "before_relaxation": {"source": "a calculated one from the Alexandria database", "space_group": "P2/c", "cell": {"a": 8.507, "b": 9.823, "c": 8.477, "beta": 109.52}, "sites": [["Ba", "4g", 0.2556, 0.1349, 0.0107], ["Ba", "4g", 0.268, 0.3845, 0.4962], ["Te", "2e", 0, 0.1263, 0.25], ["Te", "2e", 0, 0.6237, 0.25], ["Te", "2f", 0.5, 0.8733, 0.25], ["S", "2f", 0.5, 0.3791, 0.25]]}}, "notes_on_the_results": {"notes": ["Through its 5 Te and 1 S, Ba1 shares edges with 12 Ba, and corners with 6 Ba (Ba–S/Te–Ba 177°). Through its 4 Te and 2 S, Ba2 shares edges with 12 Ba, and corners with 6 Ba (Ba–S/Te–Ba 177 to 178°).", "The relaxed crystal is itself among the listed phases, one from Alexandria.", "No moments survive from a start with parallel spins.", "The band gap is direct, at Γ."]}, "run_times": {"relaxation_and_ground_state": ["The learned potential PET-MAD, first guess at the structure, which DFT may not use (16 atoms): 16 s on 4 vCPUs (Intel Xeon).", "r²SCAN+rVV10 single point (16 atoms, 16 k-points, spin-polarised): 28 s on 16 vCPUs (Intel Xeon).", "r²SCAN+rVV10 single point (16 atoms, 8 k-points): 17 s on 4 vCPUs (AMD EPYC).", "r²SCAN+rVV10 relaxation, 2 runs (16 atoms): 12 s (60 k-points, 2 steps) and 20 s (16 k-points, 4 steps) on 16 vCPUs (AMD EPYC).", "r²SCAN+rVV10 single point with band energies, 2 runs (16 atoms, 16 k-points): 14 s (bands at 25 k-points) and 18 s (bands at 68 k-points) on 16 vCPUs (AMD EPYC).", "r²SCAN+rVV10+SOC single point with band energies, 2 runs (16 atoms, 8 k-points): 25 s (bands at 13 k-points) and 36 s (with a search for the band edges over many further k-points) on 16 vCPUs (AMD EPYC).", "Together these used 43 vCPU-minutes."]}}